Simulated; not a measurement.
{"series": "Films of VNi3 (space group I4/mmm) with diffuse faces", "what_changes": "the face and the current's direction", "about": "These values are gathered from the members' own records, and the series may have further members that aren't given here. A pair of members is compared in the methods that have both. The methods disagree on it if two put it in opposite orders, each by more than any stated margin, and it's otherwise too close to tell if one is within that margin. Signs are counted likewise. A percentage is null where the mean size is within the margin. Agreement between methods doesn't show that they're right.", "quantities": [{"quantity": "the resistivity at 10 nm and 295 K, in µΩ cm", "methods_and_checks": ["Plane-wave PAW DFT, on perfect crystals, each at its functional's own 0 K lattice. Each film or square line is a flawless single crystal at 295 K, with the bulk's bands, and with walls that are assumed to scatter every electron diffusely. Grain boundaries, liners, surface states and confinement are left out, so the narrowest widths only show that model's limit. It's solved in the relaxation-time approximation, in which each state takes the transport time of the nearest patch of the Fermi surface in the bulk's full Boltzmann solution for scattering by phonons. A mean is over 192 evenly spread orientations, as for long grains in series. This model passed its lab check on elemental metals' films. With diffuse faces the main method differed from 16 measured rises in resistivity of thin single-crystal films, of 6 elemental metals and nearly all from one laboratory, by 39% on average (12 too low), where our limit for passing is 50%, and gave about half of the one magnet's. It differed from 12 less certain values by a factor of 1.5 on average. An earlier study of this model missed a stricter limit on more films. Lines are unchecked. No compound has a firm check. The indices count a conventional cell whose a, b and c are 3.49, 3.49 and 7.13 Å."], "members": [{"member": "(001), with the current along [100]", "r²SCAN": 20.1, "PBEsol": 20.2, "RPBE": 22.4}, {"member": "(001), with the current at right angles to [100]", "r²SCAN": 20.1, "PBEsol": 20.2, "RPBE": 22.4}, {"member": "(100), with the current along [010]", "r²SCAN": 18.4, "PBEsol": 18.5, "RPBE": 20.6}, {"member": "(100), with the current at right angles to [010]", "r²SCAN": 17.9, "PBEsol": 18.7, "RPBE": 21.3}, {"member": "(110), with the current along [1-11]", "r²SCAN": 18.9, "PBEsol": 19.4, "RPBE": 21.9}, {"member": "(110), with the current at right angles to [1-11]", "r²SCAN": 20.2, "PBEsol": 20.3, "RPBE": 22.7}, {"member": "(101), with the current along [010]", "r²SCAN": 18.7, "PBEsol": 18.8, "RPBE": 20.9}, {"member": "(101), with the current at right angles to [010]", "r²SCAN": 18.2, "PBEsol": 18.5, "RPBE": 20.9}, {"member": "(111), with the current along [1-10]", "r²SCAN": 21.3, "PBEsol": 21.1, "RPBE": 23.4}, {"member": "(111), with the current at right angles to [1-10]", "r²SCAN": 18.1, "PBEsol": 18.7, "RPBE": 21.1}], "agreement": {"margin": 0.2, "all methods": {"on_each_member's_sign": {"agree": 10, "disagree": 0}, "on_each_pair's_order": {"agree": 32, "disagree": 4, "too_close_to_tell": 9}}, "PBEsol against r²SCAN": {"on_each_member's_sign": {"agree": 10, "disagree": 0}, "on_each_pair's_order": {"agree": 33, "disagree": 0, "too_close_to_tell": 12}, "mean_difference": 0.25, "mean_absolute_difference_as_percent_of_the_mean_size": 1.5, "mean_absolute_difference_in_changes_between_members_as_percent_of_their_mean_size": 25.1}, "RPBE against r²SCAN": {"on_each_member's_sign": {"agree": 10, "disagree": 0}, "on_each_pair's_order": {"agree": 32, "disagree": 4, "too_close_to_tell": 9}, "mean_difference": 2.57, "mean_absolute_difference_as_percent_of_the_mean_size": 13.4, "mean_absolute_difference_in_changes_between_members_as_percent_of_their_mean_size": 37.8}}}]}